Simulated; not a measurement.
{"formula": "Al4SiC4", "space_group": "P6_3mc", "property": "point defect", "of": {"defect": "P on Si's site"}, "method": {"name": "DD-RSH-CAM supercell at one k-point, with the atoms held where r²SCAN left them after a search in PBEsol, and corrected for its size", "program": "VASP 6.6.1, with our DFT code for the band gap and the permittivities, and pydefect 0.10.1 for the correction", "known_error": "Seventeen donors' levels were 0.19 eV from measured ones on average, but the six deeper than 0.1 eV were 0.4 off and the worst 1.7."}, "notes": ["Charges from +1 to −1 were calculated, in a supercell of 126 atoms whose images lie 8.7 Å apart. There, at one mean-value k-point, away from Γ, VASP relaxed eleven defect structures with PBEsol, and then, with r²SCAN, the best at each charge that the defect held. A relaxation stops, often at its first step in the second functional, once it is predicted to gain under 4 meV more in the first or 8 meV in the second, and that gain is counted. One that runs out of steps may have up to 50 meV left. The size correction (after Kumagai and Oba) uses a static permittivity of 13.6 to 16.2 by axis.", "The exact exchange is cut off at 7.0 Å, the radius of a sphere of the supercell's volume, but the nearest images lie only 8.7 Å apart. A bond's or an ion's electrons spread over an Å or two, so they partly exchange with their own copies, which lowers the valence band, and can put a level in DD-RSH-CAM too high in the gap by perhaps 0.2 eV.", "The remaining notes are on the crystal's structure and ground state.", "The gap in r²SCAN is typically 20 to 30% too narrow, by our tests."], "caution": "Some of these results are doubtful; see the notes after them.", "structure": {"cell": {"a": 3.276, "c": 21.689}, "sites": [["Al", "2a", 0, 0, 0], ["Al", "2b", "1/3", "2/3", 0.0849], ["Al", "2b", "1/3", "2/3", 0.3035], ["Al", "2b", "1/3", "2/3", 0.8956], ["Si", "2a", 0, 0, 0.1858], ["C", "2a", 0, 0, 0.1], ["C", "2a", 0, 0, 0.3488], ["C", "2b", "1/3", "2/3", 0.2132], ["C", "2b", "1/3", "2/3", 0.9836]], "relaxed_in": "r²SCAN", "starting_structure": "a measured one from the Crystallography Open Database"}, "values": {"stable_charges": null, "transition_levels": null}, "ground_state": {"method": "r²SCAN", "program": "our DFT code", "energy_above_hull_meV_per_atom": 51, "magnetic_order": "none"}, "notes_on_the_results": {"notes": ["VASP then ran DD-RSH-CAM on two of the defect's structures and on the perfect cell, with the atoms held. Those are the states that were stable in r²SCAN or might become so, and the hybrid hasn't tested any other charge. The valence-band top is the perfect cell's highest level, moved by r²SCAN's step from its k-point to the true top, and the gap of 2.1 eV is DD-RSH-CAM's by our DFT code. DD-RSH-CAM's share of exact exchange falls from 100% at short range to 14% at long range, which is the inverse of the crystal's electronic permittivity, and is half way between at 0.4 Å.", "Its levels in DD-RSH-CAM aren't settled, since the exact exchange reaches too far for a supercell of this shape.", "Counting from the valence-band top, the study from r²SCAN's energies, in HSE06's gap of 1.9 eV, has (+1/0) shallow, about 0.022 eV from the conduction-band bottom by a hydrogen-like model.", "These further numbers aren't settled. By DD-RSH-CAM's own states, at +1 and 0, the charge is +1 throughout the gap.", "The remaining notes are on the crystal's structure and ground state.", "Learned potentials relaxed some other structures of this formula and put them higher, and DFT didn't calculate them, so one may still be lower."]}, "run_times": {"this_property": ["Our DFT code, r²SCAN DFPT permittivity and Born charges with their ground state (18 atoms, 128 k-points, further k-points of its own for the field's response): 15 s on 16 vCPUs (AMD EPYC).", "Our DFT code, RPA@r²SCAN dielectric matrix at one q-point with its ground state (18 atoms, 9 k-points, 841 empty bands, 150 eV screening cutoff): 30 s on 16 vCPUs (AMD EPYC).", "Our DFT code, DD-RSH-CAM single point (18 atoms, 128 k-points): 41 s on 16 vCPUs (AMD EPYC).", "Our DFT code, r²SCAN single point (18 atoms, 98 k-points): 9 s on 4 vCPUs (Intel Xeon).", "Our DFT code, HSE06 single point (18 atoms, 128 k-points): 42 s on 16 vCPUs (AMD EPYC).", "Our DFT code, r²SCAN single point with band energies (18 atoms, 162 k-points, bands at 4 k-points): 12 s on 4 vCPUs (AMD EPYC).", "Our DFT code, r²SCAN DFPT Γ-point phonons, permittivity and Born charges with their ground state (18 atoms, 128 k-points, further k-points of its own for the field's response): 30 s on 16 vCPUs (AMD EPYC).", "pydefect, finite-size charge corrections, 12 runs: 2 to 4 s each on 4 vCPUs (AMD EPYC), summing to 43 s.", "Its runs, timed or not, include those on the perfect crystal, and the semilocal search for the defect's structures."]}}